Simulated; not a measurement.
{"formula": "NbN", "space_group": "P-62m", "property": "band gap", "method": {"name": "HSE06, without phonons or spin–orbit coupling", "program": "dft", "known_error": "In our tests HSE06 closed several narrow gaps, of up to 0.3 eV, and an optical one of 0.75 eV. A zero can also be false where the real crystal has a lower symmetry."}, "notes": ["The calculation keeps the crystal's symmetry, so it could miss a gap that needs orbitals or charges to order, or atoms to pair."], "structure": {"cell": {"a": 5.225, "c": 2.909}, "sites": [["Nb", "1a", 0, 0, 0], ["Nb", "2d", "1/3", "2/3", 0.5], ["N", "3f", 0.3907, 0, 0]], "relaxed_in": "r²SCAN", "starting_structure": "a calculated one from the Alexandria database"}, "values": {"band_gap_eV": 0.0}, "measured": ["Measured on NbN (δ, cubic, Fm-3m): band gap 0 eV (a metal, no gap).", "Measured on NbN (Fm-3m): band gap 0 eV (a metal, no gap)."], "ground_state": {"method": "r²SCAN", "program": "dft", "energy_above_hull_meV_per_atom": 0, "band_gap_eV": 0.0, "magnetic_order": "none"}, "run_times": {"this_property": ["HSE06 single point with band energies (6 atoms, 225 k-points, bands at 2 k-points): 13 s on 16 vCPUs (AMD EPYC).", "HSE06 single point (6 atoms, 225 k-points): 7 s on 16 vCPUs (AMD EPYC).", "Together these used 5.3 vCPU-minutes."]}}